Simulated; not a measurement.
{"formula": "WMo2Te4Se2", "space_group": "P3m1", "property": "band gap under pressure", "method": {"name": "r²SCAN+rVV10, from cells of slightly less and more volume with the shape and atoms relaxed, at 0 K", "program": "dft", "known_error": "In our tests of r²SCAN on nine mostly stiff crystals without moments, the gap's dE/d ln V was on average 1.0 eV from the measured one and its dE/dP 7 meV per GPa, though a soft crystal's error per GPa can be many times that."}, "notes": ["Its molecules, chains or layers are only weakly bound to one another, so the modulus, and any slope per GPa, is rough.", "The remaining notes are on the crystal's structure and ground state.", "With spin–orbit coupling a gap in r²SCAN+rVV10 is usually too narrow, so it needn't be nearer the real one than the gap without."], "caution": "Some of these results are doubtful; see the notes after them.", "structure": {"cell": {"a": 3.457, "c": 21.42}, "sites": [["W", "1a", 0, 0, 0], ["Mo", "1b", "1/3", "2/3", 0.3167], ["Mo", "1b", "1/3", "2/3", 0.6646], ["Te", "1a", 0, 0, 0.5794], ["Te", "1a", 0, 0, 0.7499], ["Te", "1b", "1/3", "2/3", 0.0855], ["Te", "1b", "1/3", "2/3", 0.9144], ["Se", "1a", 0, 0, 0.2415], ["Se", "1a", 0, 0, 0.3919]], "relaxed_in": "r²SCAN+rVV10", "starting_structure": "a calculated one from the Alexandria database"}, "values": {"gap_slope_with_pressure_meV_per_GPa": 55.8, "gap_slope_with_log_volume_eV": -1.75, "least_direct_gap_slope_with_log_volume_eV": -1.75, "hydrostatic_bulk_modulus_GPa": 31.4}, "ground_state": {"method": "r²SCAN+rVV10", "program": "dft", "energy_above_hull_meV_per_atom": 65, "band_gap_eV": 0.27, "band_gap_with_spin_orbit_eV": 0.0, "magnetic_order": "none"}, "notes_on_the_results": {"notes": ["With 1% less and more volume (steps of 0.01 in ln V), and the shape and atoms relaxed, the pressure changes by +0.34 and −0.29 GPa, which is a bulk modulus of 31.4 GPa. Each 1% of volume changes a by 0.14% and c by 0.72%.", "The r²SCAN+rVV10 gap changes by +18 meV when squeezed and by −17 meV when stretched, so dE/d ln V is −1.75 eV and dE/dP is 55.8 meV per GPa.", "The gap stays direct, so the least direct gap has nearly the same slope.", "Its elastic constants didn't settle whether the structure is mechanically stable, and these results are for it with its symmetry kept.", "Spin–orbit coupling closes the gap in r²SCAN+rVV10, so these values, which leave it out, may be far off.", "The remaining notes are on the crystal's structure and ground state.", "Another structure of this formula, one from the Materials Project in space group P3m1 too but with its atoms arranged differently, lies 24 meV per atom below the crystal.", "In r²SCAN+rVV10, a gap as narrow as this crystal's is often half the real one, or less."]}, "run_times": {"this_property": ["r²SCAN+rVV10 relaxation in a fixed cell, 7 runs (9 atoms, 225 k-points): from 6 s (1 step) to 34 s (5 steps) on 16 vCPUs, summing to 2.0 min.", "r²SCAN+rVV10 single point with band energies, 3 runs (9 atoms, 144 k-points, bands at 79 k-points): 12 to 13 s each on 16 vCPUs (Intel Xeon), summing to 38 s.", "Together these used 43 vCPU-minutes."]}}